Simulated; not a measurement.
{"formula": "SrMg3SiN4", "space_group": "I4_1/a", "property": "vacancy", "of": {"defect": "Sr vacancy", "charge": 0}, "method": {"name": "r²SCAN supercell, relaxed in a fixed cell", "program": "dft", "known_error": "In 25 pure metals the vacancy's energy was 0.3 eV from the measured one on average and up to 1.1 eV off, and five vacancies other than O's in compounds with a gap were 0.2 to 1.1 eV too low; no alloy or metallic compound was checked, and of magnetic compounds only two oxides, whose O vacancies were 0.3 and 0.9 eV too high."}, "notes": ["It is in a supercell of 72 atoms that repeats every 10.6 Å.", "In the compound the chemical potential of Sr is at most its element's, and wherever it is lower, the vacancy costs less by as much.", "Only the neutral defect was calculated, though in a crystal with a gap a charged one may cost less.", "The remaining notes are on the crystal's structure and ground state.", "The gap in r²SCAN is typically 20 to 30% too narrow, by our tests."], "caution": "Some of these results are doubtful; see the notes after them.", "values": {"formation_energy_with_its_atom_put_in_its_element_eV": 5.27, "the_same_with_no_atom_moved_eV": 6.41, "element_as": "fcc Sr (space group Fm-3m, ferromagnetic in r²SCAN, unlike the real metal; the moments lower that metal by about 8 meV per Sr atom)", "change_of_net_moment_muB": null}, "structure": {"origin_choice": 2, "cell": {"a": 11.519, "c": 13.543}, "sites": [["Sr", "16f", 0.2393, 0.0113, 0.3248], ["Mg", "16f", 0.0032, 0.3898, 0.8204], ["Mg", "16f", 0.0213, 0.4104, 0.5604], ["Mg", "16f", 0.0264, 0.4044, 0.0621], ["Si", "16f", 0.0358, 0.427, 0.3064], ["N", "16f", 0.0436, 0.096, 0.4171], ["N", "16f", 0.0531, 0.0767, 0.2001], ["N", "16f", 0.0804, 0.0749, 0.6856], ["N", "16f", 0.0934, 0.086, 0.9485]], "relaxed_in": "r²SCAN", "starting_structure": "a measured one from the Crystallography Open Database"}, "ground_state": {"method": "r²SCAN", "program": "dft", "energy_above_hull_meV_per_atom": 0, "magnetic_order": "none"}, "notes_on_the_results": {"notes": ["Relaxing moves the nearest atoms: 7 N by 0.05 to 0.16 Å outwards.", "It has no moment. A state with 1.8 μB lies 0.04 eV lower in this cell. It was set aside, since it lies higher once each has its estimated correction for band filling. That estimate is rough for such a vacancy, so its moment is unsure. The crystal's gap in r²SCAN is 3.16 eV, and the vacancy leaves 2.0 holes in the valence band or near it. Electrons or holes crowd the band of so small a cell, and an estimate of that, 0.14 eV, has been taken off the energy. Even so, the vacancy's energy can lie 0.5 eV from a lone one's.", "Many real oxides, nitrides and halides trap a hole on one or two anions beside a cation's vacancy, and a functional without exact exchange tends to spread it. So such a vacancy's empty levels may lie much deeper in the gap, and nothing here shows that it is a shallow acceptor.", "A learned potential (PET-OMat) gave DFT its first guess, and found no other low minimum by pushing the atoms around this vacancy. From the undistorted crystal, DFT reached the same energy. Four further starting structures for DFT had a new bond between two of the vacancy's anions. Those gave no clearly lower form."]}, "run_times": {"this_property": ["The learned potential PET-OMat, relaxations of a supercell with a vacancy (71 atoms, 1 defect position): 78 s on 16 vCPUs (AMD EPYC).", "r²SCAN relaxation in a fixed cell, 13 runs (2×2×2 k-mesh): from 32 s (71 atoms, 4 steps) to 95 s (71 atoms, spin-polarised, 5 steps) on 16 vCPUs, summing to 13 min.", "r²SCAN single point, 14 runs (71 atoms): from 23 s (2×2×2 k-mesh) to 61 s (2×2×2 k-mesh, spin-polarised) on 16 vCPUs (Intel Xeon), summing to 9.0 min.", "r²SCAN single point, 2 runs (72 atoms): 19 s (2×2×2 k-mesh) and 28 s (16 k-points) on 4 vCPUs.", "Together these used 6.3 vCPU-hours.", "Its runs, timed or not, include those on the perfect crystal, but not any shared ones behind its element's energy."]}}